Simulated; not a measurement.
{"formula": "Sr3Rh2Pd2As4", "space_group": "P-3m1", "property": "band gap", "method": {"name": "HSE06, without phonons or spin–orbit coupling", "program": "dft", "known_error": "In our tests HSE06 closed several narrow gaps, of up to 0.3 eV, and an optical one of 0.75 eV. A zero can also be false where the real crystal has a lower symmetry."}, "values": {"band_gap_eV": 0.0}, "structure": {"cell": {"a": 4.215, "c": 16.058}, "sites": [["Sr", "1a", 0, 0, 0], ["Sr", "2c", 0, 0, 0.2771], ["Rh", "2d", "1/3", "2/3", 0.4427], ["Pd", "2d", "1/3", "2/3", 0.8595], ["As", "2d", "1/3", "2/3", 0.1406], ["As", "2d", "1/3", "2/3", 0.5909]], "relaxed_in": "r²SCAN", "starting_structure": "a calculated one from the Alexandria database"}, "ground_state": {"method": "r²SCAN", "program": "dft", "energy_above_hull_meV_per_atom": 44, "band_gap_eV": 0.0, "magnetic_order": "none"}, "run_times": {"this_property": ["HSE06 single point with band energies (11 atoms, 98 k-points, bands at 7 k-points): 50 s on 16 vCPUs (AMD EPYC)."]}}